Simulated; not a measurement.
{"formula": "Y5RuIn4", "space_group": "P4/mmm", "property": "plasma frequency and Fermi velocity", "method": {"name": "r²SCAN", "program": "The DFT code and BoltzTraP2 26.3.1", "known_error": "In our tests on 28 metals, its plasma frequencies missed the measured ones by 13% in the median and were mostly too high, most of all in the magnets Fe and FeSn, at 1.7 and 2.6 times the measured."}, "notes": ["BoltzTraP2 interpolated the bands from 800 irreducible k-points. The sums over the Fermi surface are at 300 K, without spin–orbit coupling. The plasma frequency is Drude's, unscreened. All electrons are taken to have one mean free path λ, which isn't calculated. Correlations that make electrons heavier are left out.", "These are the figures of the magnetic order that is given, and can change much with that order."], "caution": "The crystal's structure or ground state is in some doubt; see the notes after the results.", "values": {"plasma_frequency_eV": 3.39, "rms_fermi_velocity_1e5_m_per_s": 4.95, "resistivity_times_mean_free_path_1e-16_ohm_m2": 24.9, "lowest_plasma_frequency_eV": 2.89, "highest_plasma_frequency_eV": 3.61, "resistivity_times_mean_free_path_along_best_axis_1e-16_ohm_m2": 23.2, "resistivity_times_mean_free_path_along_worst_axis_1e-16_ohm_m2": 29.0}, "structure": {"cell": {"a": 3.501, "c": 20.464}, "sites": [["Y", "1a", 0, 0, 0], ["Y", "2g", 0, 0, 0.21], ["Y", "2g", 0, 0, 0.4205], ["Ru", "1d", 0.5, 0.5, 0.5], ["In", "2h", 0.5, 0.5, 0.1048], ["In", "2h", 0.5, 0.5, 0.3131]], "relaxed_in": "r²SCAN", "starting_structure": "a calculated one from the Alexandria database"}, "ground_state": {"method": "r²SCAN", "program": "dft", "energy_above_hull_meV_per_atom": 19, "magnetic_order": "antiferromagnetic"}, "notes_on_the_results": {"notes": ["The plasma frequency is 3.61 eV in the ab plane and 2.89 along c, with a root mean square of 3.39. On their own k-mesh, these sums have 0.45 states per eV and atom at the Fermi level.", "The resistivity times λ is 23.2 × 10⁻¹⁶ Ω m² in the ab plane and 29.0 along c, with a harmonic mean of 24.9.", "The remaining notes are on the crystal's structure and ground state.", "DFT often gives a metal weak moments that the real one lacks, so this one's may not be real."]}, "run_times": {"this_property": ["r²SCAN single point with band energies, 10 runs (20 atoms, 196 k-points, spin-polarised): from 40 s (bands at 36 k-points) to 2.8 min (bands at 320 k-points) on 16 vCPUs (AMD EPYC), summing to 20 min.", "BoltzTraP2, band interpolation and Boltzmann transport, 5 runs (20 atoms, 34 bands): from 9 s (36 irreducible k-points) to 24 s (800 irreducible k-points) on 4 vCPUs (AMD EPYC), summing to 66 s.", "Together these used 5.4 vCPU-hours."]}}